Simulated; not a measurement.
{"formula": "Ba3Ga2Bi4", "space_group": "C2/c", "property": "band gap", "method": {"name": "HSE06, without phonons or spin–orbit coupling, but for the values that name the coupling", "program": "dft", "known_error": "In our tests on 27 semiconductors to which it gave under 1 eV, HSE06 missed the measured gap by 0.2 eV on average."}, "notes": ["HSE06's band edges were sought on its k-mesh, at points where the ground state's bands lie at or near their edges, and where its own levels pointed to a narrower gap. So a place that symmetry doesn't fix is usually taken from those bands, and is only rough.", "The change that spin–orbit coupling makes to the gap is from HSE06 made self-consistent with it.", "In our tests on 16 gaps under 4 eV, HSE06 with the coupling was 0.2 eV narrower than measured on average, and it can be 1 eV narrower in an ionic crystal.", "Coordinates of k are in the reciprocal axes of the conventional cell."], "caution": "Some of these results are doubtful; see the notes after them.", "structure": {"cell": {"a": 15.194, "b": 11.827, "c": 7.552, "beta": 89.24}, "sites": [["Ba", "4e", 0, 0.1032, 0.25], ["Ba", "8f", 0.125, 0.3783, 0.5265], ["Ga", "8f", 0.2043, 0.1162, 0.9277], ["Bi", "8f", 0.119, 0.3222, 0.0196], ["Bi", "8f", 0.1545, 0.0881, 0.5809]], "relaxed_in": "r²SCAN+rVV10", "starting_structure": "a guess, made by putting other elements into a known structure and scaling its cell"}, "values": {"band_gap_eV": 0.39, "gap_type": "indirect, but nearly direct", "valence_top_at": "Γ", "conduction_bottom_at": "near k = (0.42, 0, 0.03)", "least_direct_gap_eV": 0.42, "least_direct_gap_at": "Γ", "band_gap_with_spin_orbit_eV": 0.0}, "ground_state": {"method": "r²SCAN+rVV10", "program": "dft", "energy_above_hull_meV_per_atom": 78, "band_gap_eV": 0.24, "band_gap_with_spin_orbit_eV": 0.0, "magnetic_order": "none"}, "notes_on_the_results": {"notes": ["At their nearest, the two edges' k-points lie 0.17 Å⁻¹ apart.", "With the coupling, any gap is under 0.05 eV.", "The remaining notes are on the crystal's structure and ground state.", "Started from a learned potential's guess instead, DFT relaxes the crystal into another form, with space group C2/c and 37.71 Å³ per atom, which is 3 meV per atom lower.", "Spin–orbit coupling takes the ground state's density of states at the Fermi level from 0.00 to 0.04 per eV per atom."]}, "run_times": {"this_property": ["HSE06 single point with band energies, 4 runs (18 atoms): from 43 s (18 k-points, bands at 5 k-points) to 54 s (18 k-points, bands at 8 k-points) on 32 vCPUs (Intel Xeon), summing to 3.4 min.", "HSE06 single point with band energies, 2 runs (18 atoms, 9 k-points): 45 s (bands at 5 k-points) and 54 s (bands at 9 k-points) on 16 vCPUs (Intel Xeon).", "HSE06+SOC single point with band energies (18 atoms, 18 k-points, bands at 1 k-point): 17 min on 8 vCPUs (Intel Xeon).", "Together these used 4.5 vCPU-hours."]}}